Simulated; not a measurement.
{"formula": "TaNi3", "space_group": "I4/mmm", "property": "phonon spectrum", "method": {"name": "harmonic phonons by finite displacements in r²SCAN", "program": "The DFT code for the forces and phonopy 4.13 for the interpolation, with our own scripts for the force constants and sums", "known_error": "In our tests on crystals that r²SCAN makes metals without moments, the entropy at 298 K was typically 2% from the measured one and at worst 13% too low (13 crystals), the highest optical frequency at Γ, without any longitudinal shift, typically 4% and at worst 14% (14), and the zone's boundary wasn't tested."}, "notes": ["The force constants are from frozen waves at 4 distinct wavevectors, on a superlattice that is at least 7 Å across.", "The electrons are smeared by 0.15 eV, which weakens any anomaly that comes from the Fermi surface.", "On a superlattice under 10 Å across the displacements may be off by 5% or more, since it has few of the long waves on which they rest.", "The sums over the modes are given whether or not the crystal survives to each temperature, and leave out anharmonicity, thermal expansion and the electrons' part.", "The k-points can move a metal's low modes far: in our tests a denser mesh raised one by half in one metal, and made a large imaginary one real in another.", "An instability that the Fermi surface causes between the calculated wavevectors could be missed, as could a weak one to a uniform strain.", "The Debye temperature is that of a Debye spectrum with the same mean frequency, and can lie far from the usual one, which rests on the sound waves.", "The dispersion's lines are in the reciprocal axes of the conventional cell, and run from Γ up to the wave that doubles the primitive cell. A point with * is interpolated, which is least sure for the lowest branches, and can make a real mode imaginary. On a superlattice under 10 Å across, a low mode with * can be off by half or more, as one was in our test of HfVGe.", "Wavevectors q are in the reciprocal axes of the conventional cell.", "The values leave out spin–orbit coupling."], "values": {"has_imaginary_modes": false, "highest_frequency_cm-1": 265, "optical_frequencies_at_gamma_cm-1": [164, 186, 186, 218, 218, 221, 239, 254, 254], "frequencies_at_zone_boundary_cm-1": {"q = (1/2, 1/2, 0)": [93, 100, 110, 163, 167, 179, 179, 209, 227, 253, 264, 264], "q = (1/2, 0, 1/2)": [108, 132, 156, 162, 190, 193, 211, 211, 223, 229, 233, 256], "q = (0, 0, 1)": [110, 110, 148, 148, 162, 189, 201, 201, 206, 237, 259, 259]}, "dispersion_cm-1": {"(ζ, 0, 0)": {"ζ = 0": [0, 0, 0, 164, 186, 186, 218, 218, 221, 239, 254, 254], "ζ = 1/4*": [74, 83, 116, 156, 182, 190, 201, 221, 235, 241, 244, 249], "ζ = 1/2*": [117, 131, 154, 156, 192, 194, 206, 214, 222, 231, 234, 254], "ζ = 3/4*": [125, 131, 136, 166, 167, 199, 199, 204, 209, 236, 251, 256], "ζ = 1": [110, 110, 148, 148, 162, 189, 201, 201, 206, 237, 259, 259]}, "(ζ, ζ, 0)": {"ζ = 0": [0, 0, 0, 164, 186, 186, 218, 218, 221, 239, 254, 254], "ζ = 1/8*": [54, 54, 88, 159, 181, 192, 203, 219, 237, 238, 243, 256], "ζ = 1/4*": [90, 96, 142, 152, 169, 191, 198, 214, 230, 232, 251, 260], "ζ = 3/8*": [98, 104, 128, 162, 165, 182, 183, 218, 219, 253, 254, 263], "ζ = 1/2": [93, 100, 110, 163, 167, 179, 179, 209, 227, 253, 264, 264]}, "(0, 0, ζ)": {"ζ = 0": [0, 0, 0, 164, 186, 186, 218, 218, 221, 239, 254, 254], "ζ = 1/4*": [34, 34, 65, 165, 182, 182, 216, 216, 219, 240, 255, 255], "ζ = 1/2*": [67, 67, 121, 168, 173, 173, 209, 209, 214, 241, 257, 257], "ζ = 3/4*": [95, 95, 156, 158, 158, 176, 203, 203, 209, 240, 259, 259], "ζ = 1": [110, 110, 148, 148, 162, 189, 201, 201, 206, 237, 259, 259]}}, "density_of_states": {"bin_width_cm-1": 20, "percent_of_modes": [0, 0, 0, 1, 3, 10, 6, 7, 13, 15, 13, 11, 17, 3]}, "mean_frequency_cm-1": 187, "mean_frequency_by_element_cm-1": {"Ta": 137, "Ni": 204}, "debye_temperature_of_the_mean_frequency_K": 359, "widest_gap_cm-1": 0, "zero_point_energy_meV_per_atom": 34.8, "vibrational_free_energy_meV_per_atom": {"50 K": 35, "100 K": 32, "200 K": 17, "298 K": -9, "600 K": -130, "1000 K": -350}, "vibrational_entropy_J_per_K_mol_atoms": {"50 K": 1.6, "100 K": 8.0, "200 K": 20.6, "298 K": 29.5, "600 K": 46.3, "1000 K": 58.9}, "isochoric_heat_capacity_J_per_K_mol_atoms": {"50 K": 4.6, "100 K": 14.2, "200 K": 21.3, "298 K": 23.2, "600 K": 24.5, "1000 K": 24.8}, "isochoric_specific_heat_at_298_K_J_per_g_K": 0.26, "mean_on_site_force_constant_N_per_m": {"Ta": 220, "Ni": 150}, "rms_displacement_along_one_axis_at_298_K_Å": {"Ta": 0.054, "Ni": 0.063}, "rms_displacement_along_one_axis_at_0_K_Å": {"Ta": 0.027, "Ni": 0.039}, "rms_displacement_by_axis_at_298_K_Å": {"Ta": {"c": 0.056, "perpendicular to c": 0.054}, "Ni": {"c": 0.064, "perpendicular to c": 0.063}}}, "structure": {"cell": {"a": 3.599, "c": 7.416}, "sites": [["Ta", "2a", 0, 0, 0], ["Ni", "2b", 0, 0, 0.5], ["Ni", "4d", 0, 0.5, 0.25]], "relaxed_in": "r²SCAN", "starting_structure": "a measured one from the Crystallography Open Database"}, "ground_state": {"method": "r²SCAN", "program": "dft", "energy_above_hull_meV_per_atom": 0, "magnetic_order": "none"}, "notes_on_the_results": {"notes": ["The zone's boundary is listed only where a wave doubles the cell. The softest mode there has 86% of its kinetic energy on Ta and 14% on Ni, and moves the atoms mostly perpendicular to c. Ta moves furthest.", "The spectrum has no gap wider than 6 cm⁻¹."]}, "run_times": {"this_property": ["r²SCAN single point, 16 runs: from 22 s (4 atoms, 3,072 k-points) to 1.9 min (8 atoms, 1,536 k-points) on 16 vCPUs, summing to 14 min.", "phonopy, phonon spectrum and thermal properties from given force constants (4 atoms): 3 s on 4 vCPUs (Intel Xeon).", "phonopy, phonon density of states from given force constants (4 atoms): 1 s on 4 vCPUs (Intel Xeon).", "phonopy, phonon dispersion from given force constants (4 atoms): 2 s on 4 vCPUs (Intel Xeon).", "Together these used 3.6 vCPU-hours."]}}